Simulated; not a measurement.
{"material": "amorphous Y₀.₈Al₀.₂O₁.₅ on GaN", "family": "amorphous insulators on GaN and silicon carbide", "design": {"channel": "GaN", "host": "Y", "guest": "Al", "share": 0.2, "nitrogen": 0}, "what": "one periodic stack of amorphous Y₀.₈Al₀.₂O₁.₅ and GaN(0001), with two interfaces", "formula": "Al9Ga120Y35H18N120O75", "method": "Quenched from the melt with the learned potential PET-MAD, and partly relaxed in r²SCAN with the channel's inner planes held. The barriers use this stack's line-up, HSE06 edges for the channel, and dielectric-dependent PBE0 edges for the vibrating glass. The channel is two mirrored halves, whose backs are capped with hydrogen and face each other across a gap.", "check_against_measurements": {"summary": "Barriers for holes were compared with 18 photoemission values from three groups, mostly of simple oxides on GaN. A change of insulator within one group's values was 0.63 eV off, against 1.03 eV for predicting no change, but among the metal oxides alone it was hardly better than predicting no change. Barriers for electrons failed the same check (1.6 eV off, no better than no change), and oxynitrides, the interface's own dipole and the other properties are unchecked.", "properties": {"barrier for holes": {"bar": "missed, with an error in a change of 0.63 eV, where 0.5 was allowed and predicting no change gives 1.03", "least_change_taken_as_resolved": "0.65 eV"}}, "failed": {"barrier for electrons": "an error in a change of 1.63 eV, against a bar of 0.50 and 1.60 for predicting no change"}}, "known_limit": "Against 12 measured cases on GaN and SiC, ten of this method's conduction edges were within about 0.8 eV, as often high as low. MgO's was about 3 eV too low, and that of an oxide of Al and Ti 1.5 eV too high. So a change in the barrier for electrons between insulators was no better than predicting none.", "caveats": ["By our own rule, a cell is partly crystallised if its cations' strongest Bragg peak is over half a perfect crystal's. Glassy ones have 0.15 to 0.4 of it, and some lie between.", "The hybrid's gaps of these glasses can miss those of real films by about 2 eV either way. Silica's is 9.9 eV against a measured 8.9 (Afanas'ev and Stesmans, 2000), and MgO's barriers on GaN are 2.3 eV for holes and 0.1 for electrons, against a measured 1.2 and 2.8 (Supardan and colleagues, 2019)."], "quench_ps": 14.1, "partly_crystallised": false, "strongest_bragg_peak_of_the_cations": 0.211, "barriers_ev": {"electrons": 1.538, "holes": 1.403}, "r2scan_gap_at_one_k_point_ev": 2.226, "largest_force_left_ev_angstrom": 0.308, "structure_from_learned_potential": {"lattice_angstrom": [[9.567, 5.524, 0.0], [-9.567, 5.524, 0.0], [0.0, 0.0, 47.777]], "sites_fractional": [["Ga", 0.0013, 0.5067, 0.5888], ["Ga", 0.1644, 0.8366, 0.5883], ["Ga", 0.0022, 0.0079, 0.5859], ["Ga", 0.1698, 0.3353, 0.5892], ["Ga", 0.3334, 0.6726, 0.5892], ["Ga", 0.332, 0.166, 0.5894], ["Ga", 0.4998, 0.4995, 0.5794], ["Ga", 0.6703, 0.8336, 0.5873], ["Ga", 0.5049, 0.9985, 0.5863], ["Ga", 0.6676, 0.331, 0.5894], ["Ga", 0.8252, 0.6569, 0.5867], ["Ga", 0.835, 0.1682, 0.5859], ["N", 0.1673, 0.6709, 0.5743], ["N", 0.3357, 0.0016, 0.575], ["N", 0.1726, 0.1727, 0.5736], ["N", 0.3333, 0.5035, 0.5746], ["N", 0.5014, 0.8308, 0.5736], ["N", 0.5001, 0.3316, 0.5745], ["N", 0.6652, 0.667, 0.5725], ["N", 0.8338, 0.0015, 0.5726], ["N", 0.6678, 0.1684, 0.5732], ["N", 0.8313, 0.4951, 0.5737], ["N", 0.9939, 0.8318, 0.5745], ["N", 0.0045, 0.3384, 0.5751], ["Ga", 0.1665, 0.6672, 0.5336], ["Ga", 0.3333, 0.9999, 0.5336], ["Ga", 0.1679, 0.1679, 0.5331], ["Ga", 0.3309, 0.5005, 0.5326], ["Ga", 0.5, 0.8326, 0.5331], ["Ga", 0.5002, 0.3305, 0.5327], ["Ga", 0.6685, 0.6689, 0.5317], ["Ga", 0.8335, 0.0003, 0.5325], ["Ga", 0.6669, 0.1671, 0.5328], ["Ga", 0.8332, 0.4987, 0.5332], ["Ga", 0.9995, 0.8331, 0.5334], ["Ga", 0.0007, 0.3344, 0.5337], ["N", 0.0, 0.5, 0.5195], ["N", 0.1667, 0.8333, 0.5195], ["N", 0.0, 0.0, 0.5195], ["N", 0.1667, 0.3333, 0.5195], ["N", 0.3333, 0.6667, 0.5195], ["N", 0.3333, 0.1667, 0.5195], ["N", 0.5, 0.5, 0.5195], ["N", 0.6667, 0.8333, 0.5195], ["N", 0.5, 0.0, 0.5195], ["N", 0.6667, 0.3333, 0.5195], ["N", 0.8333, 0.6667, 0.5195], ["N", 0.8333, 0.1667, 0.5195], ["Ga", 0.0, 0.5, 0.4785], ["Ga", 0.1667, 0.8333, 0.4785], ["Ga", 0.0, 0.0, 0.4785], ["Ga", 0.1667, 0.3333, 0.4785], ["Ga", 0.3333, 0.6667, 0.4785], ["Ga", 0.3333, 0.1667, 0.4785], ["Ga", 0.5, 0.5, 0.4785], ["Ga", 0.6667, 0.8333, 0.4785], ["Ga", 0.5, 0.0, 0.4785], ["Ga", 0.6667, 0.3333, 0.4785], ["Ga", 0.8333, 0.6667, 0.4785], ["Ga", 0.8333, 0.1667, 0.4785], ["N", 0.1667, 0.6667, 0.4651], ["N", 0.3333, 1.0, 0.4651], ["N", 0.1667, 0.1667, 0.4651], ["N", 0.3333, 0.5, 0.4651], ["N", 0.5, 0.8333, 0.4651], ["N", 0.5, 0.3333, 0.4651], ["N", 0.6667, 0.6667, 0.4651], ["N", 0.8333, 1.0, 0.4651], ["N", 0.6667, 0.1667, 0.4651], ["N", 0.8333, 0.5, 0.4651], ["N", 0.0, 0.8333, 0.4651], ["N", 1.0, 0.3333, 0.4651], ["Ga", 0.1667, 0.6667, 0.4242], ["Ga", 0.3333, 1.0, 0.4242], ["Ga", 0.1667, 0.1667, 0.4242], ["Ga", 0.3333, 0.5, 0.4242], ["Ga", 0.5, 0.8333, 0.4242], ["Ga", 0.5, 0.3333, 0.4242], ["Ga", 0.6667, 0.6667, 0.4242], ["Ga", 0.8333, 1.0, 0.4242], ["Ga", 0.6667, 0.1667, 0.4242], ["Ga", 0.8333, 0.5, 0.4242], ["Ga", 0.0, 0.8333, 0.4242], ["Ga", 1.0, 0.3333, 0.4242], ["N", 0.0, 0.5, 0.4108], ["N", 0.1667, 0.8333, 0.4108], ["N", 0.0, 0.0, 0.4108], ["N", 0.1667, 0.3333, 0.4108], ["N", 0.3333, 0.6667, 0.4108], ["N", 0.3333, 0.1667, 0.4108], ["N", 0.5, 0.5, 0.4108], ["N", 0.6667, 0.8333, 0.4108], ["N", 0.5, 0.0, 0.4108], ["N", 0.6667, 0.3333, 0.4108], ["N", 0.8333, 0.6667, 0.4108], ["N", 0.8333, 0.1667, 0.4108], ["Ga", 0.0, 0.5, 0.3698], ["Ga", 0.1667, 0.8333, 0.3698], ["Ga", 0.0, 0.0, 0.3698], ["Ga", 0.1667, 0.3333, 0.3698], ["Ga", 0.3333, 0.6667, 0.3698], ["Ga", 0.3333, 0.1667, 0.3698], ["Ga", 0.5, 0.5, 0.3698], ["Ga", 0.6667, 0.8333, 0.3698], ["Ga", 0.5, 0.0, 0.3698], ["Ga", 0.6667, 0.3333, 0.3698], ["Ga", 0.8333, 0.6667, 0.3698], ["Ga", 0.8333, 0.1667, 0.3698], ["N", 0.1667, 0.6667, 0.3564], ["N", 0.3333, 1.0, 0.3564], ["N", 0.1667, 0.1667, 0.3564], ["N", 0.3333, 0.5, 0.3564], ["N", 0.5, 0.8333, 0.3564], ["N", 0.5, 0.3333, 0.3564], ["N", 0.6667, 0.6667, 0.3564], ["N", 0.8333, 1.0, 0.3564], ["N", 0.6667, 0.1667, 0.3564], ["N", 0.8333, 0.5, 0.3564], ["N", 0.0, 0.8333, 0.3564], ["N", 1.0, 0.3333, 0.3564], ["H", 0.3333, 1.0, 0.3351], ["H", 0.1667, 0.1667, 0.3351], ["H", 0.3333, 0.5, 0.3351], ["H", 0.5, 0.8333, 0.3351], ["H", 0.6667, 0.6667, 0.3351], ["H", 0.6667, 0.1667, 0.3351], ["H", 0.8333, 0.5, 0.3351], ["H", 0.0, 0.8333, 0.3351], ["H", 1.0, 0.3333, 0.3351], ["Ga", 0.0009, 0.5143, 0.9995], ["Ga", 0.1696, 0.836, 0.0002], ["Ga", 0.9952, 0.9923, 0.9984], ["Ga", 0.1626, 0.3247, 0.9986], ["Ga", 0.3281, 0.6548, 0.0009], ["Ga", 0.3394, 0.1661, 0.0013], ["Ga", 0.4904, 0.4914, 0.9993], ["Ga", 0.6603, 0.8271, 0.9987], ["Ga", 0.5038, 0.0015, 0.001], ["Ga", 0.6678, 0.333, 0.9983], ["Ga", 0.8252, 0.6631, 0.0025], ["Ga", 0.8352, 0.1684, 0.001], ["N", 0.1693, 0.67, 0.0139], ["N", 0.3362, 0.9991, 0.0143], ["N", 0.1647, 0.1582, 0.0126], ["N", 0.3261, 0.4899, 0.0141], ["N", 0.4959, 0.8293, 0.0126], ["N", 0.5035, 0.3334, 0.0135], ["N", 0.6558, 0.6619, 0.0139], ["N", 0.8304, 0.9958, 0.0123], ["N", 0.6683, 0.1678, 0.0137], ["N", 0.8284, 0.4972, 0.014], ["N", 0.9992, 0.8305, 0.0133], ["N", 0.0021, 0.3404, 0.0121], ["Ga", 0.1669, 0.6671, 0.0545], ["Ga", 0.3336, 0.9997, 0.0548], ["Ga", 0.1662, 0.1655, 0.0538], ["Ga", 0.3325, 0.4983, 0.0545], ["Ga", 0.4997, 0.8328, 0.054], ["Ga", 0.5014, 0.3341, 0.0542], ["Ga", 0.6644, 0.666, 0.0544], ["Ga", 0.833, 0.9989, 0.0538], ["Ga", 0.667, 0.1675, 0.0544], ["Ga", 0.8324, 0.4987, 0.0545], ["Ga", 0.0005, 0.8337, 0.0542], ["Ga", 0.0013, 0.3353, 0.0536], ["N", 0.0, 0.5, 0.0678], ["N", 0.1667, 0.8333, 0.0678], ["N", 0.0, 0.0, 0.0678], ["N", 0.1667, 0.3333, 0.0678], ["N", 0.3333, 0.6667, 0.0678], ["N", 0.3333, 0.1667, 0.0678], ["N", 0.5, 0.5, 0.0678], ["N", 0.6667, 0.8333, 0.0678], ["N", 0.5, 0.0, 0.0678], ["N", 0.6667, 0.3333, 0.0678], ["N", 0.8333, 0.6667, 0.0678], ["N", 0.8333, 0.1667, 0.0678], ["Ga", 0.0, 0.5, 0.1087], ["Ga", 0.1667, 0.8333, 0.1087], ["Ga", 0.0, 0.0, 0.1087], ["Ga", 0.1667, 0.3333, 0.1087], ["Ga", 0.3333, 0.6667, 0.1087], ["Ga", 0.3333, 0.1667, 0.1087], ["Ga", 0.5, 0.5, 0.1087], ["Ga", 0.6667, 0.8333, 0.1087], ["Ga", 0.5, 0.0, 0.1087], ["Ga", 0.6667, 0.3333, 0.1087], ["Ga", 0.8333, 0.6667, 0.1087], ["Ga", 0.8333, 0.1667, 0.1087], ["N", 0.1667, 0.6667, 0.1221], ["N", 0.3333, 1.0, 0.1221], ["N", 0.1667, 0.1667, 0.1221], ["N", 0.3333, 0.5, 0.1221], ["N", 0.5, 0.8333, 0.1221], ["N", 0.5, 0.3333, 0.1221], ["N", 0.6667, 0.6667, 0.1221], ["N", 0.8333, 1.0, 0.1221], ["N", 0.6667, 0.1667, 0.1221], ["N", 0.8333, 0.5, 0.1221], ["N", 0.0, 0.8333, 0.1221], ["N", 1.0, 0.3333, 0.1221], ["Ga", 0.1667, 0.6667, 0.1631], ["Ga", 0.3333, 1.0, 0.1631], ["Ga", 0.1667, 0.1667, 0.1631], ["Ga", 0.3333, 0.5, 0.1631], ["Ga", 0.5, 0.8333, 0.1631], ["Ga", 0.5, 0.3333, 0.1631], ["Ga", 0.6667, 0.6667, 0.1631], ["Ga", 0.8333, 1.0, 0.1631], ["Ga", 0.6667, 0.1667, 0.1631], ["Ga", 0.8333, 0.5, 0.1631], ["Ga", 0.0, 0.8333, 0.1631], ["Ga", 1.0, 0.3333, 0.1631], ["N", 0.0, 0.5, 0.1765], ["N", 0.1667, 0.8333, 0.1765], ["N", 0.0, 0.0, 0.1765], ["N", 0.1667, 0.3333, 0.1765], ["N", 0.3333, 0.6667, 0.1765], ["N", 0.3333, 0.1667, 0.1765], ["N", 0.5, 0.5, 0.1765], ["N", 0.6667, 0.8333, 0.1765], ["N", 0.5, 0.0, 0.1765], ["N", 0.6667, 0.3333, 0.1765], ["N", 0.8333, 0.6667, 0.1765], ["N", 0.8333, 0.1667, 0.1765], ["Ga", 0.0, 0.5, 0.2174], ["Ga", 0.1667, 0.8333, 0.2174], ["Ga", 0.0, 0.0, 0.2174], ["Ga", 0.1667, 0.3333, 0.2174], ["Ga", 0.3333, 0.6667, 0.2174], ["Ga", 0.3333, 0.1667, 0.2174], ["Ga", 0.5, 0.5, 0.2174], ["Ga", 0.6667, 0.8333, 0.2174], ["Ga", 0.5, 0.0, 0.2174], ["Ga", 0.6667, 0.3333, 0.2174], ["Ga", 0.8333, 0.6667, 0.2174], ["Ga", 0.8333, 0.1667, 0.2174], ["N", 0.1667, 0.6667, 0.2308], ["N", 0.3333, 1.0, 0.2308], ["N", 0.1667, 0.1667, 0.2308], ["N", 0.3333, 0.5, 0.2308], ["N", 0.5, 0.8333, 0.2308], ["N", 0.5, 0.3333, 0.2308], ["N", 0.6667, 0.6667, 0.2308], ["N", 0.8333, 1.0, 0.2308], ["N", 0.6667, 0.1667, 0.2308], ["N", 0.8333, 0.5, 0.2308], ["N", 0.0, 0.8333, 0.2308], ["N", 1.0, 0.3333, 0.2308], ["H", 0.3333, 1.0, 0.2522], ["H", 0.1667, 0.1667, 0.2522], ["H", 0.3333, 0.5, 0.2522], ["H", 0.5, 0.8333, 0.2522], ["H", 0.6667, 0.6667, 0.2522], ["H", 0.6667, 0.1667, 0.2522], ["H", 0.8333, 0.5, 0.2522], ["H", 0.0, 0.8333, 0.2522], ["H", 1.0, 0.3333, 0.2522], ["O", 0.5514, 0.24, 0.6894], ["Y", 0.371, 0.2676, 0.7755], ["O", 0.9193, 0.1362, 0.7947], ["Y", 0.9426, 0.8259, 0.642], ["O", 0.1403, 0.9187, 0.8467], ["O", 0.891, 0.8993, 0.8403], ["Y", 0.1709, 0.1748, 0.6541], ["Y", 0.3948, 0.3928, 0.8657], ["O", 0.8311, 0.1554, 0.6246], ["Y", 0.3376, 0.9765, 0.7244], ["Y", 0.4959, 0.3859, 0.712], ["O", 0.8036, 0.6755, 0.9654], ["Y", 0.9777, 0.7448, 0.9388], ["Y", 0.933, 0.9447, 0.777], ["O", 0.9868, 0.5614, 0.9625], ["O", 0.5603, 0.6778, 0.8448], ["O", 0.1628, 0.1104, 0.7961], ["Y", 0.813, 0.9996, 0.9382], ["Y", 0.0422, 0.0451, 0.8752], ["Y", 0.1021, 0.7131, 0.7633], ["O", 0.3376, 0.1686, 0.6283], ["O", 0.7208, 0.4936, 0.8035], ["O", 0.6944, 0.8481, 0.6254], ["Al", 0.4771, 0.9969, 0.8242], ["O", 0.4717, 0.5782, 0.9003], ["Y", 0.5692, 0.6028, 0.8009], ["O", 0.8117, 0.2427, 0.9027], ["O", 0.8775, 0.6065, 0.75], ["O", 0.7851, 0.6289, 0.6241], ["Y", 0.3471, 0.8175, 0.9441], ["O", 0.1751, 0.5197, 0.6759], ["Y", 0.0012, 0.3679, 0.874], ["O", 0.9837, 0.9759, 0.9583], ["Al", 0.7319, 0.4716, 0.7669], ["O", 0.7444, 0.3222, 0.7567], ["O", 0.855, 0.8935, 0.7353], ["O", 0.321, 0.7808, 0.9001], ["O", 0.9146, 0.2163, 0.7301], ["O", 0.0308, 0.214, 0.6803], ["O", 0.682, 0.0083, 0.6737], ["O", 0.3253, 0.6733, 0.6274], ["O", 0.5392, 0.9978, 0.6244], ["O", 0.0859, 0.4539, 0.9147], ["O", 0.6078, 0.4127, 0.8608], ["Y", 0.6279, 0.6283, 0.9383], ["Y", 0.6509, 0.2378, 0.8777], ["Al", 0.2374, 0.0661, 0.8243], ["O", 0.8708, 0.6542, 0.8486], ["Y", 0.8924, 0.3626, 0.9408], ["O", 0.0141, 0.8077, 0.7949], ["Y", 0.3805, 0.6827, 0.8648], ["O", 0.3554, 0.8457, 0.8432], ["Al", 0.7611, 0.4797, 0.8385], ["O", 0.6078, 0.0683, 0.8512], ["O", 0.1853, 0.3466, 0.628], ["O", 0.1585, 0.2873, 0.9609], ["O", 0.1275, 0.9431, 0.9067], ["O", 0.8377, 0.3827, 0.8498], ["O", 0.2626, 0.3686, 0.751], ["O", 0.9742, 0.6832, 0.6722], ["Y", 0.7392, 0.7184, 0.8733], ["Y", 0.3757, 0.561, 0.6591], ["O", 0.3326, 0.8504, 0.7597], ["O", 0.1234, 0.4363, 0.7964], ["Y", 0.5345, 0.8594, 0.764], ["O", 0.4809, 0.72, 0.6892], ["O", 0.3746, 0.1673, 0.963], ["O", 0.2405, 0.1819, 0.8504], ["O", 0.2288, 0.4623, 0.8572], ["Al", 0.5148, 0.1622, 0.9463], ["O", 0.7953, 0.6442, 0.9101], ["Y", 0.1941, 0.1214, 0.9391], ["O", 0.6483, 0.8232, 0.9589], ["Y", 0.1736, 0.7071, 0.6556], ["O", 0.649, 0.3116, 0.6274], ["O", 0.588, 0.9904, 0.7993], ["O", 0.4614, 0.4739, 0.9612], ["Y", 0.9856, 0.3393, 0.6495], ["O", 0.3823, 0.3997, 0.8135], ["O", 0.3835, 0.1804, 0.7367], ["Al", 0.5174, 0.8901, 0.6904], ["O", 0.8479, 0.176, 0.9627], ["O", 0.0244, 0.0324, 0.6236], ["O", 0.1459, 0.8424, 0.6263], ["O", 0.4689, 0.1207, 0.9099], ["O", 0.4186, 0.64, 0.7766], ["Y", 0.2712, 0.4549, 0.9315], ["O", 0.3138, 0.6319, 0.9624], ["Y", 0.7644, 0.009, 0.8268], ["Y", 0.1431, 0.3799, 0.712], ["O", 0.9702, 0.1782, 0.8533], ["O", 0.4005, 0.0978, 0.8144], ["O", 0.5123, 0.0132, 0.9615], ["O", 0.1153, 0.8387, 0.7289], ["O", 0.1248, 0.518, 0.7467], ["Y", 0.8652, 0.0283, 0.7014], ["O", 0.8493, 0.3523, 0.6805], ["O", 0.1867, 0.8544, 0.9613], ["O", 0.6693, 0.3114, 0.9585], ["O", 0.9681, 0.9333, 0.6808], ["O", 0.2261, 0.2599, 0.904], ["Y", 0.298, 0.9413, 0.881], ["O", 0.5697, 0.9861, 0.7232], ["O", 0.6927, 0.5488, 0.6937], ["O", 0.8307, 0.9235, 0.8973], ["O", 0.9967, 0.5177, 0.6274], ["O", 0.3732, 0.9132, 0.6797], ["O", 0.3256, 0.368, 0.685], ["Al", 0.2503, 0.504, 0.7692], ["Y", 0.9304, 0.3116, 0.7702], ["Y", 0.7176, 0.2287, 0.7139], ["O", 0.7149, 0.8342, 0.7913], ["Y", 0.1383, 0.2805, 0.8203], ["O", 0.5682, 0.4584, 0.7586], ["Y", 0.4844, 0.1274, 0.6499], ["Al", 0.6905, 0.996, 0.6368], ["Y", 0.7782, 0.4831, 0.6585], ["Y", 0.898, 0.7359, 0.712], ["Al", 0.9783, 0.8048, 0.8303]]}, "structure_after_r2scan": {"lattice_angstrom": [[9.567, 5.524, 0.0], [-9.567, 5.524, 0.0], [0.0, 0.0, 47.777]], "sites_fractional": [["Ga", 0.0026, 0.5093, 0.5887], ["Ga", 0.1666, 0.8386, 0.5881], ["Ga", 0.0045, 0.0107, 0.586], ["Ga", 0.1718, 0.3375, 0.589], ["Ga", 0.3348, 0.6745, 0.5889], ["Ga", 0.3339, 0.1682, 0.5893], ["Ga", 0.5018, 0.5016, 0.5797], ["Ga", 0.6718, 0.8362, 0.5875], ["Ga", 0.5063, 0.0004, 0.5864], ["Ga", 0.6701, 0.3336, 0.589], ["Ga", 0.8275, 0.6596, 0.5867], ["Ga", 0.8364, 0.17, 0.5861], ["N", 0.1687, 0.6727, 0.5741], ["N", 0.3378, 0.0039, 0.5749], ["N", 0.1748, 0.1751, 0.5735], ["N", 0.3352, 0.5055, 0.5745], ["N", 0.5032, 0.8332, 0.5736], ["N", 0.502, 0.3337, 0.5744], ["N", 0.6671, 0.6694, 0.5728], ["N", 0.8357, 0.0037, 0.5727], ["N", 0.6695, 0.17, 0.5732], ["N", 0.8331, 0.4979, 0.5735], ["N", 0.9962, 0.8345, 0.5745], ["N", 0.0057, 0.3403, 0.5752], ["Ga", 0.1666, 0.6675, 0.5335], ["Ga", 0.3338, 0.0003, 0.5337], ["Ga", 0.1682, 0.1682, 0.5331], ["Ga", 0.3312, 0.5008, 0.5327], ["Ga", 0.5002, 0.8331, 0.5332], ["Ga", 0.5003, 0.3307, 0.5328], ["Ga", 0.6688, 0.6693, 0.5319], ["Ga", 0.8337, 0.0006, 0.5326], ["Ga", 0.6672, 0.1672, 0.5329], ["Ga", 0.8335, 0.4991, 0.5331], ["Ga", 0.9997, 0.8335, 0.5335], ["Ga", 0.0008, 0.3347, 0.5338], ["N", 0.0, 0.5, 0.5195], ["N", 0.1667, 0.8333, 0.5195], ["N", 0.0, 0.0, 0.5195], ["N", 0.1667, 0.3333, 0.5195], ["N", 0.3333, 0.6667, 0.5195], ["N", 0.3333, 0.1667, 0.5195], ["N", 0.5, 0.5, 0.5195], ["N", 0.6667, 0.8333, 0.5195], ["N", 0.5, 0.0, 0.5195], ["N", 0.6667, 0.3333, 0.5195], ["N", 0.8333, 0.6667, 0.5195], ["N", 0.8333, 0.1667, 0.5195], ["Ga", 0.0, 0.5, 0.4785], ["Ga", 0.1667, 0.8333, 0.4785], ["Ga", 0.0, 0.0, 0.4785], ["Ga", 0.1667, 0.3333, 0.4785], ["Ga", 0.3333, 0.6667, 0.4785], ["Ga", 0.3333, 0.1667, 0.4785], ["Ga", 0.5, 0.5, 0.4785], ["Ga", 0.6667, 0.8333, 0.4785], ["Ga", 0.5, 0.0, 0.4785], ["Ga", 0.6667, 0.3333, 0.4785], ["Ga", 0.8333, 0.6667, 0.4785], ["Ga", 0.8333, 0.1667, 0.4785], ["N", 0.1667, 0.6667, 0.4651], ["N", 0.3333, 1.0, 0.4651], ["N", 0.1667, 0.1667, 0.4651], ["N", 0.3333, 0.5, 0.4651], ["N", 0.5, 0.8333, 0.4651], ["N", 0.5, 0.3333, 0.4651], ["N", 0.6667, 0.6667, 0.4651], ["N", 0.8333, 1.0, 0.4651], ["N", 0.6667, 0.1667, 0.4651], ["N", 0.8333, 0.5, 0.4651], ["N", 0.0, 0.8333, 0.4651], ["N", 1.0, 0.3333, 0.4651], ["Ga", 0.1667, 0.6667, 0.4242], ["Ga", 0.3333, 1.0, 0.4242], ["Ga", 0.1667, 0.1667, 0.4242], ["Ga", 0.3333, 0.5, 0.4242], ["Ga", 0.5, 0.8333, 0.4242], ["Ga", 0.5, 0.3333, 0.4242], ["Ga", 0.6667, 0.6667, 0.4242], ["Ga", 0.8333, 1.0, 0.4242], ["Ga", 0.6667, 0.1667, 0.4242], ["Ga", 0.8333, 0.5, 0.4242], ["Ga", 0.0, 0.8333, 0.4242], ["Ga", 1.0, 0.3333, 0.4242], ["N", 0.0, 0.5, 0.4108], ["N", 0.1667, 0.8333, 0.4108], ["N", 0.0, 0.0, 0.4108], ["N", 0.1667, 0.3333, 0.4108], ["N", 0.3333, 0.6667, 0.4108], ["N", 0.3333, 0.1667, 0.4108], ["N", 0.5, 0.5, 0.4108], ["N", 0.6667, 0.8333, 0.4108], ["N", 0.5, 0.0, 0.4108], ["N", 0.6667, 0.3333, 0.4108], ["N", 0.8333, 0.6667, 0.4108], ["N", 0.8333, 0.1667, 0.4108], ["Ga", 0.0, 0.5, 0.3698], ["Ga", 0.1667, 0.8333, 0.3698], ["Ga", 0.0, 0.0, 0.3698], ["Ga", 0.1667, 0.3333, 0.3698], ["Ga", 0.3333, 0.6667, 0.3698], ["Ga", 0.3333, 0.1667, 0.3698], ["Ga", 0.5, 0.5, 0.3698], ["Ga", 0.6667, 0.8333, 0.3698], ["Ga", 0.5, 0.0, 0.3698], ["Ga", 0.6667, 0.3333, 0.3698], ["Ga", 0.8333, 0.6667, 0.3698], ["Ga", 0.8333, 0.1667, 0.3698], ["N", 0.1667, 0.6667, 0.3564], ["N", 0.3333, 1.0, 0.3564], ["N", 0.1667, 0.1667, 0.3564], ["N", 0.3333, 0.5, 0.3564], ["N", 0.5, 0.8333, 0.3564], ["N", 0.5, 0.3333, 0.3564], ["N", 0.6667, 0.6667, 0.3564], ["N", 0.8333, 1.0, 0.3564], ["N", 0.6667, 0.1667, 0.3564], ["N", 0.8333, 0.5, 0.3564], ["N", 0.0, 0.8333, 0.3564], ["N", 1.0, 0.3333, 0.3564], ["H", 0.3333, 1.0, 0.3351], ["H", 0.1667, 0.1667, 0.3351], ["H", 0.3333, 0.5, 0.3351], ["H", 0.5, 0.8333, 0.3351], ["H", 0.6667, 0.6667, 0.3351], ["H", 0.6667, 0.1667, 0.3351], ["H", 0.8333, 0.5, 0.3351], ["H", 0.0, 0.8333, 0.3351], ["H", 1.0, 0.3333, 0.3351], ["Ga", 0.0002, 0.5126, 0.9992], ["Ga", 0.1678, 0.8354, 0.0006], ["Ga", 0.9939, 0.9906, 0.9996], ["Ga", 0.1628, 0.324, 0.9993], ["Ga", 0.3269, 0.6526, 0.0005], ["Ga", 0.3398, 0.1661, 0.0011], ["Ga", 0.4902, 0.4911, 0.9991], ["Ga", 0.6592, 0.8262, 0.9985], ["Ga", 0.5026, 0.0009, 0.0004], ["Ga", 0.6666, 0.3319, 0.9982], ["Ga", 0.8234, 0.6613, 0.002], ["Ga", 0.8344, 0.1682, 0.0], ["N", 0.1686, 0.669, 0.0137], ["N", 0.3358, 0.9988, 0.0142], ["N", 0.1647, 0.1564, 0.0129], ["N", 0.3265, 0.4897, 0.0143], ["N", 0.4947, 0.8284, 0.0122], ["N", 0.5032, 0.3332, 0.0135], ["N", 0.6555, 0.6618, 0.0138], ["N", 0.8292, 0.996, 0.0122], ["N", 0.6675, 0.1665, 0.0133], ["N", 0.828, 0.4962, 0.0138], ["N", 0.9969, 0.8279, 0.0136], ["N", 0.0008, 0.3389, 0.012], ["Ga", 0.1668, 0.6669, 0.0543], ["Ga", 0.3337, 0.9998, 0.0546], ["Ga", 0.1665, 0.1653, 0.054], ["Ga", 0.3327, 0.4985, 0.0545], ["Ga", 0.4994, 0.8327, 0.0537], ["Ga", 0.5014, 0.3342, 0.0541], ["Ga", 0.6643, 0.666, 0.0542], ["Ga", 0.8325, 0.9992, 0.0538], ["Ga", 0.6669, 0.1673, 0.0541], ["Ga", 0.8323, 0.4987, 0.0543], ["Ga", 1.0, 0.833, 0.0544], ["Ga", 0.0007, 0.335, 0.0535], ["N", 0.0, 0.5, 0.0678], ["N", 0.1667, 0.8333, 0.0678], ["N", 0.0, 0.0, 0.0678], ["N", 0.1667, 0.3333, 0.0678], ["N", 0.3333, 0.6667, 0.0678], ["N", 0.3333, 0.1667, 0.0678], ["N", 0.5, 0.5, 0.0678], ["N", 0.6667, 0.8333, 0.0678], ["N", 0.5, 0.0, 0.0678], ["N", 0.6667, 0.3333, 0.0678], ["N", 0.8333, 0.6667, 0.0678], ["N", 0.8333, 0.1667, 0.0678], ["Ga", 0.0, 0.5, 0.1087], ["Ga", 0.1667, 0.8333, 0.1087], ["Ga", 0.0, 0.0, 0.1087], ["Ga", 0.1667, 0.3333, 0.1087], ["Ga", 0.3333, 0.6667, 0.1087], ["Ga", 0.3333, 0.1667, 0.1087], ["Ga", 0.5, 0.5, 0.1087], ["Ga", 0.6667, 0.8333, 0.1087], ["Ga", 0.5, 0.0, 0.1087], ["Ga", 0.6667, 0.3333, 0.1087], ["Ga", 0.8333, 0.6667, 0.1087], ["Ga", 0.8333, 0.1667, 0.1087], ["N", 0.1667, 0.6667, 0.1221], ["N", 0.3333, 1.0, 0.1221], ["N", 0.1667, 0.1667, 0.1221], ["N", 0.3333, 0.5, 0.1221], ["N", 0.5, 0.8333, 0.1221], ["N", 0.5, 0.3333, 0.1221], ["N", 0.6667, 0.6667, 0.1221], ["N", 0.8333, 1.0, 0.1221], ["N", 0.6667, 0.1667, 0.1221], ["N", 0.8333, 0.5, 0.1221], ["N", 0.0, 0.8333, 0.1221], ["N", 1.0, 0.3333, 0.1221], ["Ga", 0.1667, 0.6667, 0.1631], ["Ga", 0.3333, 1.0, 0.1631], ["Ga", 0.1667, 0.1667, 0.1631], ["Ga", 0.3333, 0.5, 0.1631], ["Ga", 0.5, 0.8333, 0.1631], ["Ga", 0.5, 0.3333, 0.1631], ["Ga", 0.6667, 0.6667, 0.1631], ["Ga", 0.8333, 1.0, 0.1631], ["Ga", 0.6667, 0.1667, 0.1631], ["Ga", 0.8333, 0.5, 0.1631], ["Ga", 0.0, 0.8333, 0.1631], ["Ga", 1.0, 0.3333, 0.1631], ["N", 0.0, 0.5, 0.1765], ["N", 0.1667, 0.8333, 0.1765], ["N", 0.0, 0.0, 0.1765], ["N", 0.1667, 0.3333, 0.1765], ["N", 0.3333, 0.6667, 0.1765], ["N", 0.3333, 0.1667, 0.1765], ["N", 0.5, 0.5, 0.1765], ["N", 0.6667, 0.8333, 0.1765], ["N", 0.5, 0.0, 0.1765], ["N", 0.6667, 0.3333, 0.1765], ["N", 0.8333, 0.6667, 0.1765], ["N", 0.8333, 0.1667, 0.1765], ["Ga", 0.0, 0.5, 0.2174], ["Ga", 0.1667, 0.8333, 0.2174], ["Ga", 0.0, 0.0, 0.2174], ["Ga", 0.1667, 0.3333, 0.2174], ["Ga", 0.3333, 0.6667, 0.2174], ["Ga", 0.3333, 0.1667, 0.2174], ["Ga", 0.5, 0.5, 0.2174], ["Ga", 0.6667, 0.8333, 0.2174], ["Ga", 0.5, 0.0, 0.2174], ["Ga", 0.6667, 0.3333, 0.2174], ["Ga", 0.8333, 0.6667, 0.2174], ["Ga", 0.8333, 0.1667, 0.2174], ["N", 0.1667, 0.6667, 0.2308], ["N", 0.3333, 1.0, 0.2308], ["N", 0.1667, 0.1667, 0.2308], ["N", 0.3333, 0.5, 0.2308], ["N", 0.5, 0.8333, 0.2308], ["N", 0.5, 0.3333, 0.2308], ["N", 0.6667, 0.6667, 0.2308], ["N", 0.8333, 1.0, 0.2308], ["N", 0.6667, 0.1667, 0.2308], ["N", 0.8333, 0.5, 0.2308], ["N", 0.0, 0.8333, 0.2308], ["N", 1.0, 0.3333, 0.2308], ["H", 0.3333, 1.0, 0.2522], ["H", 0.1667, 0.1667, 0.2522], ["H", 0.3333, 0.5, 0.2522], ["H", 0.5, 0.8333, 0.2522], ["H", 0.6667, 0.6667, 0.2522], ["H", 0.6667, 0.1667, 0.2522], ["H", 0.8333, 0.5, 0.2522], ["H", 0.0, 0.8333, 0.2522], ["H", 1.0, 0.3333, 0.2522], ["O", 0.5718, 0.2625, 0.6877], ["Y", 0.3625, 0.2886, 0.771], ["O", 0.9345, 0.1436, 0.7941], ["Y", 0.95, 0.8324, 0.6419], ["O", 0.1474, 0.9358, 0.8469], ["O", 0.8907, 0.8988, 0.8395], ["Y", 0.1757, 0.1812, 0.6544], ["Y", 0.4212, 0.4214, 0.86], ["O", 0.8341, 0.1595, 0.6248], ["Y", 0.3418, 0.9867, 0.7248], ["Y", 0.5088, 0.4005, 0.7094], ["O", 0.7987, 0.6672, 0.9648], ["Y", 0.9739, 0.7375, 0.9386], ["Y", 0.9355, 0.9492, 0.7769], ["O", 0.9866, 0.5583, 0.9621], ["O", 0.5567, 0.6611, 0.8452], ["O", 0.1947, 0.1229, 0.7978], ["Y", 0.817, 0.9956, 0.9383], ["Y", 0.0453, 0.0546, 0.8769], ["Y", 0.1031, 0.7238, 0.763], ["O", 0.3425, 0.1749, 0.6283], ["O", 0.7269, 0.5116, 0.8018], ["O", 0.6956, 0.8532, 0.6256], ["Al", 0.4893, 0.9903, 0.8296], ["O", 0.4601, 0.5644, 0.9002], ["Y", 0.5763, 0.6148, 0.799], ["O", 0.8063, 0.2684, 0.8996], ["O", 0.8797, 0.6203, 0.749], ["O", 0.7928, 0.6355, 0.6242], ["Y", 0.3389, 0.8127, 0.9444], ["O", 0.1789, 0.5283, 0.6752], ["Y", 0.9983, 0.3726, 0.8728], ["O", 0.9784, 0.967, 0.9597], ["Al", 0.7353, 0.4833, 0.7654], ["O", 0.7504, 0.3348, 0.756], ["O", 0.8678, 0.9071, 0.7347], ["O", 0.3233, 0.7855, 0.9005], ["O", 0.9169, 0.2249, 0.7303], ["O", 0.0373, 0.224, 0.6803], ["O", 0.6864, 0.0177, 0.6741], ["O", 0.3277, 0.6782, 0.6269], ["O", 0.5416, 0.0033, 0.6245], ["O", 0.0824, 0.456, 0.9139], ["O", 0.6269, 0.4335, 0.8589], ["Y", 0.6237, 0.6258, 0.9374], ["Y", 0.6421, 0.2358, 0.8729], ["Al", 0.2631, 0.0919, 0.8286], ["O", 0.892, 0.661, 0.8477], ["Y", 0.8849, 0.3619, 0.9395], ["O", 0.0177, 0.8161, 0.7944], ["Y", 0.3806, 0.6823, 0.8669], ["O", 0.3549, 0.8346, 0.8434], ["Al", 0.7748, 0.4905, 0.8358], ["O", 0.6245, 0.0457, 0.8551], ["O", 0.1889, 0.3521, 0.6278], ["O", 0.1588, 0.2846, 0.9623], ["O", 0.1283, 0.9383, 0.9069], ["O", 0.8337, 0.3746, 0.8441], ["O", 0.2529, 0.3806, 0.7503], ["O", 0.9835, 0.6928, 0.6719], ["Y", 0.7508, 0.7179, 0.8721], ["Y", 0.3791, 0.5685, 0.6587], ["O", 0.3341, 0.8656, 0.7612], ["O", 0.1248, 0.4433, 0.7966], ["Y", 0.5344, 0.8738, 0.7655], ["O", 0.4793, 0.7302, 0.6885], ["O", 0.374, 0.1684, 0.9627], ["O", 0.2487, 0.2052, 0.8526], ["O", 0.2294, 0.4661, 0.8565], ["Al", 0.5127, 0.1627, 0.9454], ["O", 0.7938, 0.641, 0.9095], ["Y", 0.1828, 0.1065, 0.9407], ["O", 0.6492, 0.8212, 0.9588], ["Y", 0.1822, 0.7177, 0.6558], ["O", 0.6573, 0.3188, 0.6271], ["O", 0.5923, 0.0065, 0.8009], ["O", 0.4615, 0.4744, 0.9611], ["Y", 0.9922, 0.3462, 0.6487], ["O", 0.3905, 0.4097, 0.8115], ["O", 0.3865, 0.1935, 0.7342], ["Al", 0.5214, 0.9012, 0.6907], ["O", 0.844, 0.1741, 0.9613], ["O", 0.0291, 0.0382, 0.6235], ["O", 0.1509, 0.8472, 0.6259], ["O", 0.4711, 0.1286, 0.9087], ["O", 0.4196, 0.6505, 0.776], ["Y", 0.2591, 0.4435, 0.9312], ["O", 0.3091, 0.6265, 0.962], ["Y", 0.7769, 0.0182, 0.8276], ["Y", 0.1372, 0.3932, 0.7116], ["O", 0.971, 0.1827, 0.8525], ["O", 0.4275, 0.1092, 0.8347], ["O", 0.5059, 0.0109, 0.9608], ["O", 0.1217, 0.8493, 0.7281], ["O", 0.123, 0.5317, 0.7471], ["Y", 0.873, 0.0384, 0.7012], ["O", 0.865, 0.364, 0.6813], ["O", 0.1812, 0.8548, 0.9617], ["O", 0.667, 0.3093, 0.9587], ["O", 0.9784, 0.9466, 0.6802], ["O", 0.1576, 0.2229, 0.9076], ["Y", 0.3002, 0.947, 0.8808], ["O", 0.5709, 0.9944, 0.7237], ["O", 0.7034, 0.5658, 0.6919], ["O", 0.8291, 0.9183, 0.8973], ["O", 0.999, 0.5229, 0.6272], ["O", 0.3799, 0.9281, 0.6799], ["O", 0.3342, 0.3785, 0.6838], ["Al", 0.2484, 0.5189, 0.7693], ["Y", 0.9325, 0.3168, 0.7712], ["Y", 0.7257, 0.2387, 0.7138], ["O", 0.7159, 0.8444, 0.7905], ["Y", 0.1445, 0.2888, 0.8208], ["O", 0.5717, 0.4699, 0.7565], ["Y", 0.4921, 0.138, 0.6497], ["Al", 0.6927, 0.0012, 0.6371], ["Y", 0.7881, 0.4901, 0.6584], ["Y", 0.9058, 0.7479, 0.711], ["Al", 0.9905, 0.8175, 0.8299]]}, "definitions": "The barrier for holes is the channel's valence edge less the insulator's, and that for electrons is the insulator's conduction edge less the channel's. By our own rule, the glass's valence edge passes over one filled level for every 20 anions, which in oxides usually puts it 0.2 to 0.7 eV under the highest, and with nitrogen can put it further. Its conduction edge passes over up to as many empty levels that are spread over fewer than ten atoms.", "run_times": ["r²SCAN and HSE06 on the channel's crystal (4 atoms): 11 s on 16 vCPUs (Intel Xeon).", "melt, quench and vibrations of the glass with PET-MAD, 6 runs (100 atoms): 1,628 to 1,835 s each on 4 vCPUs (AMD EPYC, Intel Xeon).", "r²SCAN relaxation of the glass in the DFT code, 6 runs (100 atoms): 88 to 340 s each on 16 vCPUs (AMD EPYC, Intel Xeon).", "levels of the glass in the DFT code, once with HSE06 and twice with dielectric-dependent PBE0, 6 runs (100 atoms): 212 to 380 s each on 16 vCPUs (AMD EPYC, Intel Xeon).", "melt and quench of the insulator on the channel with PET-MAD, 10 runs (287 atoms): 1,288 to 1,955 s each on 16 vCPUs (AMD EPYC).", "r²SCAN relaxation of the stack in the DFT code, 10 runs (377 atoms): 424 to 1,446 s each on 16 vCPUs (AMD EPYC, Intel Xeon)."]}